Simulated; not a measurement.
{"step": "CHCHCCHCHO* → CCHCCHCHO* + H*", "face": "Ru(0001)", "about": "Part of a network of reactions for the thermal atomic layer deposition of Ru on itself. The slab was cut from the crystal at rev-vdW-DF2's lattice (a = 2.711, c = 4.276 Å), and is 6.4 Å thick, with its lowest 50% of atoms held. In rev-vdW-DF2's tests of this slab with Cl, CO and an adatom, a finer k-mesh than the energies' moved an energy of adsorption by up to 0.01 eV (0.5%), a wider cell (where the site was the same) by 0.01 eV (0.6%), and more held layers by 0.07 eV (3.3%), where the percentages are of those energies' mean size.", "method": "Plane-wave PAW DFT in our DFT code. rev-vdW-DF2 made the structures and vibrations, from starts that learned potentials proposed, and r²SCAN+rVV10, optB88-vdW and RPBE are single points on those structures. optB88-vdW is close kin to rev-vdW-DF2, so their agreement shows little, and RPBE has no dispersion, so it binds large fragments too weakly. A star marks what is adsorbed. Each fragment is alone in its cell on a clean face, where a film that grows is crowded and rough. Energies are electronic, with no zero-point energy unless they say so. The slab is Ru64, with its lowest 32 atoms held, in a cell of 1.02 nm² by 22.5 Å, with a dipole correction. Its k-mesh is 2×2 shifted for structures and 3×3 shifted for energies, which are extrapolated from a Gaussian smearing of 0.2 eV. Each energy had a search for lower electronic states. rev-vdW-DF2's also tested for a magnet, and the other methods have spin only where it found one. Wavenumbers are with the slab held still, so by the reduced mass the stretch of a bond to one of its atoms is too low, by up to about half where that atom is much the lighter. Reactants and products are each at their lowest found, and apart, from runs that aren't among those timed here. Atoms count as bonded within 1.22 times the sum of their covalent radii plus 0.1 Å, and hollows of different stacking aren't told apart.", "search": "The learned potential PET-MAD began 18 scans and 40 guesses with the bonds half made, and refined the lowest, which it also tried at 24 other places. Another learned potential climbed from 32 copies of the lowest tops. DFT tried 2 of the lowest paths, and a lower one may exist. Moves between sites and conformers are taken to be faster than the step. One calculator jumped between all these structures, which is the likely cause of any warning on its trajectory's energy.", "known_errors": ["Against 15 barriers of small molecules on Ru, Rh, Ir and NiAl, derived from measurements (three are those of functionals that match molecular beams, one of them RPBE), the mean absolute error was 0.41 eV (46% of the mean size) in rev-vdW-DF2, 0.50 (55%) in r²SCAN+rVV10, 0.35 (39%) in optB88-vdW and 0.16 (18%) in RPBE. On average rev-vdW-DF2 put the 7 from the gas 0.56 eV (77%) too low, the 5 splittings on the surface 0.29 eV (31%) too low and the 3 recombinations 0.28 eV (22%) too high. In rev-vdW-DF2, 29 differences between them of over 0.2 eV (0.87 on average) were 58% off, and 86% had the right sign. So rev-vdW-DF2 missed our pass mark (0.2 eV and 25%, with differences under 50% off and 85% right in sign). RPBE met it. Trends between faces are barely tested. No measured case had a halogen, a precursor or a large ligand, or was on Mo or a silicide.", "A random 162 steps were searched again on PET-MAD alone, about three times as hard and from another seed. In rev-vdW-DF2 its top was over 0.1 eV lower (about 14% of a typical barrier) in 24, and that much higher in 11. Only 10 of the lower ones were converged saddles that lead to the products, and those were at most 0.5 eV lower.", "As a test of the program alone, VASP made r²SCAN+rVV10 single points on the same structures for 1099 steps of smaller fragments without spin. Its barriers differed from our DFT code's by a mean 0.004 eV (0.6% of their mean size), and by at most 0.03."], "outcome": "The top is a saddle that was converged on DFT's forces, with a negative curvature along its mode. DFT relaxations from its two sides gave the structures before and after it. Those could stop at 0.05 eV/Å, so either may be a shelf and no true minimum.", "top_above_the_reactants_eV": {"rev-vdW-DF2": 0.36, "r²SCAN+rVV10": 0.36, "optB88-vdW": 0.37, "RPBE": 0.39, "range": "0.03 eV, 8% of their mean size (0.01 eV without RPBE)"}, "reaction_energy_eV": {"rev-vdW-DF2": -0.24, "r²SCAN+rVV10": -0.29, "optB88-vdW": -0.23, "RPBE": -0.21, "range": "0.08 eV, 33% of their mean size (0.06 eV without RPBE)", "signs": "agree"}, "rates": {"about": "By transition-state theory, at kT/h over the highest in free energy of the top and the two sides, with no tunnelling, diffusion or count of equivalent paths. Where two fragments meet, a constant is per site, and is to be multiplied by both coverages. The adsorbate's atoms vibrate harmonically on a rigid slab, with imaginary modes and those under 50 cm⁻¹ raised to that, which understates the entropy of what is loosely bound.", "°C": [200, 300, 400], "forward": {"rev-vdW-DF2_zero_point_change_to_the_top_eV": -0.09, "rev-vdW-DF2_prefactor_over_the_top_at_300_°C_per_s": "1.5e+13", "log10_rate_constant_per_s": {"rev-vdW-DF2": [10.2, 10.7, 11.2], "r²SCAN+rVV10": [10.2, 10.8, 11.2], "optB88-vdW": [10.1, 10.7, 11.1], "RPBE": [9.8, 10.5, 11.0], "range": [0.4, 0.3, 0.2], "range_without_RPBE": [0.1, 0.1, 0.1]}}, "backward": {"rev-vdW-DF2_zero_point_change_to_the_top_eV": -0.02, "rev-vdW-DF2_prefactor_over_the_top_at_300_°C_per_s": "1.2e+13", "log10_rate_constant_per_s": {"rev-vdW-DF2": [6.8, 7.9, 8.8], "r²SCAN+rVV10": [6.4, 7.6, 8.5], "optB88-vdW": [6.8, 8.0, 8.8], "RPBE": [6.8, 8.0, 8.8], "range": [0.4, 0.4, 0.3], "range_without_RPBE": [0.4, 0.4, 0.3]}}}, "in_rev-vdW-DF2": {"apart": {"CHCHCCHCHO*": "C to 3 Ru (×3); C to 1 Ru (×2); H to 1 Ru; O to 1 Ru", "CCHCCHCHO*": "C to 3 Ru; C to 1 Ru (×3); C to 2 Ru; O to 1 Ru", "H*": "H to 3 Ru"}, "along_the_path": {"before": {"eV_against_the_top_on_the_structures_mesh": -0.34, "parting_C1–H2_Å": 1.14, "bonded": "C to 3 Ru (×2); C to 1 Ru (×3); O to 1 Ru"}, "top": {"eV_against_the_top_on_the_structures_mesh": 0.0, "parting_C1–H2_Å": 1.6, "bonded": "C to 3 Ru; H to 1 Ru; C to 1 Ru (×3); C to 2 Ru; O to 1 Ru"}, "after": {"eV_against_the_top_on_the_structures_mesh": -0.59, "parting_C1–H2_Å": 3.17, "bonded": "C to 3 Ru; H to 3 Ru; C to 1 Ru (×3); C to 2 Ru; O to 1 Ru"}}, "at_the_top": {"bonds_to_the_slab_Å": {"C1–Ru(s)": [2.0, 2.03, 2.1], "H2–Ru(s)": [1.68], "C3–Ru(s)": [2.2], "C5–Ru(s)": [2.1, 2.29], "C6–Ru(s)": [2.23], "C8–Ru(s)": [2.5], "O10–Ru(s)": [2.04]}, "own_bonds_Å": {"C1–C3": 1.44, "C3–C5": 1.44, "C5–C6": 1.46, "C6–C8": 1.43, "C8–O10": 1.31}, "bader_charge_e": -1.21, "bader_charges_e": {"C1": -0.44, "C3": -0.07, "C5": -0.24, "C6": -0.12, "C8": 0.62, "O10": -1.05}, "work_function_eV": {"clean": 5.3, "with_it": 4.82}, "d_band_centre_of_the_bonded_atoms_when_clean_eV": -1.46, "largest_move_of_a_slab_atom_Å": 0.13, "wavenumbers_cm-1": "817i 101 162 207 251 329 378 409 425 444 465 507 564 588 716 778 823 861 964 1109 1124 1163 1246 1291 1366 1387 1784 2905 2998 3000", "structure_Å": "C1 0.00 0.00 1.29; H2 1.28 -0.82 1.79; C3 -1.13 -0.34 2.11; H4 -1.05 -1.08 2.92; C5 -2.41 0.18 1.70; C6 -3.61 -0.49 2.20; H7 -3.49 -1.41 2.79; C8 -4.91 0.08 2.22; H9 -5.72 -0.56 2.64; O10 -5.21 1.35 2.04; Ru(s) -1.37 -0.94 0.01; Ru(s) 1.39 -0.90 0.11; Ru(s) 0.03 1.58 0.05; Ru(s) -2.66 1.49 0.07; Ru(s) -4.10 -0.91 0.08; Ru(s) -5.42 1.47 0.02"}}, "run_times": ["a search for a fragment's poses with the learned potential PET-MAD (74 atoms): 243 s on 16 vCPUs (AMD EPYC).", "a search for a step's saddles with the learned potential PET-MAD (74 atoms): 306 s on 16 vCPUs (AMD EPYC).", "rev-vdW-DF2 search for a saddle and its ends in our DFT code, with the learned potential PET-MAD choosing the steps (74 atoms): 401 s on 16 vCPUs (AMD EPYC).", "rev-vdW-DF2 relaxation of a slab in our DFT code (64 atoms): 29 s on 16 vCPUs (AMD EPYC).", "rev-vdW-DF2 single point on a slab in our DFT code, with a search for lower electronic states, 3 runs (64 to 74 atoms): 16 to 310 s each on 16 vCPUs (AMD EPYC).", "r²SCAN+rVV10 single point on a slab in our DFT code, with a search for lower electronic states, 2 runs (64 to 74 atoms): 120 to 130 s each on 16 vCPUs (AMD EPYC).", "optB88-vdW single point on a slab in our DFT code, with a search for lower electronic states, 2 runs (64 to 74 atoms): 32 to 45 s each on 16 vCPUs (AMD EPYC).", "RPBE single point on a slab in our DFT code, with a search for lower electronic states, 2 runs (64 to 74 atoms): 24 to 36 s each on 16 vCPUs (AMD EPYC).", "searches for saddles and their ends with a learned potential, and not DFT (74 atoms): 17 s on one shared H100.", "rev-vdW-DF2 force constants of an adsorbate by finite differences in our DFT code, 2 runs (74 atoms): 359 to 606 s each on 16 vCPUs (AMD EPYC)."]}